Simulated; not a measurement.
{"formula": "RbPaAs2", "space_group": "R-3m", "property": "spin–orbit splittings at the band edges", "method": {"name": "r²SCAN with spin–orbit coupling", "program": "dft", "known_error": "In our tests on 11 semiconductors with no atom heavier than tellurium, r²SCAN's split-off energies were typically 5% under the measured ones (in Carrier and Wei, arXiv:cond-mat/0403409), while its gaps are usually too narrow, and its spin splittings have had only one test against measurement (Sakano et al., arXiv:1205.3005)."}, "notes": ["The bands, and so the gap, were made self-consistent with spin–orbit coupling, with no atom moved.", "The crystal has an inversion, which with time reversal keeps every level twofold, so no band's spins are split.", "Coordinates of k are in the reciprocal axes of the conventional cell.", "The remaining notes are on the crystal's structure and ground state.", "Few compounds of Pa have been made, so a missing competing phase is likelier than usual.", "The gap in r²SCAN+rVV10 is typically 20 to 30% too narrow, by our tests."], "values": {"r²SCAN_gap_without_the_coupling_eV": 1.32, "r²SCAN_gap_with_the_coupling_eV": 1.22, "valence_top_at": "near k = (0.2, 0.17, 1.26)", "conduction_bottom_at": "near k = (0, 0.17, 1.49)", "valence_spin_splitting_meV": 0, "valence_spin_splitting_coefficient_α_eV_Å": 0, "conduction_spin_splitting_meV": 0, "conduction_spin_splitting_coefficient_α_eV_Å": 0}, "structure": {"cell": {"a": 4.267, "c": 23.606}, "sites": [["Rb", "3a", 0, 0, 0], ["Pa", "3b", 0, 0, 0.5], ["As", "6c", 0, 0, 0.2272]], "relaxed_in": "r²SCAN+rVV10", "starting_structure": "a calculated one from the Alexandria database"}, "ground_state": {"method": "r²SCAN+rVV10", "program": "dft", "energy_above_hull_meV_per_atom": 0, "magnetic_order": "none"}, "notes_on_the_results": {"notes": ["Without the coupling, neither edge is a threefold level that lies clear of the other bands, so no split-off energy is given."]}, "run_times": {"this_property": ["r²SCAN single point, 2 runs (4 atoms): 7 s (81 k-points) and 11 s (392 k-points) on 4 vCPUs (Intel Xeon).", "r²SCAN single point with band energies, 3 runs (4 atoms, 81 k-points): from 9 s (bands at 30 k-points) to 11 s (bands at 70 k-points) on 4 vCPUs (Intel Xeon), summing to 30 s.", "r²SCAN+SOC single point with band energies (4 atoms, 81 k-points, with a search for the band edges over many further k-points): 5 s on 16 vCPUs (Intel Xeon).", "Together these used 4.5 vCPU-minutes."]}}